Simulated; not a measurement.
{"formula": "Mg2MnO3", "space_group": "P-3m1", "property": "band gap", "method": {"name": "HSE06, without phonons or spin–orbit coupling", "program": "dft", "known_error": "We have no test on such salts of divalent manganese, and in our tests on ten ionic halides without moments, to which it gave 4 to 6 eV, HSE06 was 1.1 to 2.6 eV narrower than the measured band gap."}, "notes": ["Whether the gap is direct is judged in the zone of the magnetic cell, which is 4 times as large as the crystal's primitive cell and folds its bands.", "Excitations within a partly filled d shell can absorb light far below this gap.", "The remaining notes are on the crystal's structure and ground state.", "r²SCAN+U can choose the wrong magnetic order, or give one to a crystal that really has none."], "caution": "The crystal's structure or ground state is in some doubt; see the notes after the results.", "values": {"band_gap_eV": 4.07, "gap_type": "indirect", "least_direct_gap_eV": 4.13, "sizes_of_the_largest_moments_within_atomic_spheres_μB": {"Mn": 4.24}}, "structure": {"cell": {"a": 3.022, "c": 7.479}, "sites": [["Mg", "2d", "1/3", "2/3", 0.3385], ["Mn", "1a", 0, 0, 0], ["O", "1b", 0, 0, 0.5], ["O", "2d", "1/3", "2/3", 0.8196]], "relaxed_in": "r²SCAN+U (U = 1.7 eV on Mn)", "starting_structure": "a calculated one from the Open Quantum Materials Database"}, "ground_state": {"method": "r²SCAN+U", "program": "dft", "energy_above_hull_meV_per_atom": 15, "band_gap_eV": 3.22, "magnetic_order": "antiferromagnetic"}, "notes_on_the_results": {"notes": ["The remaining notes are on the crystal's structure and ground state.", "A non-collinear magnetic order, of which none was calculated, is likely to be lower.", "In its magnetic order, a distortion shifts atoms by up to 0.03 Å, which is averaged out in the structure that is given."]}, "run_times": {"this_property": ["HSE06 single point with band energies (24 atoms, 24 k-points, bands at 2 k-points, spin-polarised): 37 s on 16 vCPUs (AMD EPYC)."]}}